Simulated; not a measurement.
{"formula": "YMg", "space_group": "Pm-3m", "property": "the elastic constants, and the bulk, shear and Young's moduli", "method": {"name": "small strains, starting from the crystal as relaxed in LAK", "program": "VASP 6.6.1", "run_in": "LAK", "as_run": ["VASP strained the relaxed crystal, in LAK."], "in_general": "The cell is strained slightly along each independent direction, its atoms are relaxed, and the elastic constants are read from the stresses, in the ground state's own method and magnetic order. The moduli are Hill's means for a dense polycrystal at 0 K. They say how a perfect crystal gives at first, and nothing of when it yields or breaks. Our DFT code, VASP or ABINIT gives the forces and stresses, and our own scripts fit the constants to them. Outside our DFT code they also relax the atoms, and they correct VASP's stress for its cutoff."}, "notes": ["VASP strained the relaxed crystal, in LAK."], "caution": "Some of these results are doubtful; see the notes after them.", "structure": {"cell": {"a": 3.842}, "sites": [["Y", "1a", 0, 0, 0], ["Mg", "1b", 0.5, 0.5, 0.5]], "relaxed_in": "LAK", "starting_structure": "a measured one from the Crystallography Open Database"}, "values": {"bulk_modulus_in_GPa": 46, "shear_modulus_in_GPa": 30, "Young's_modulus_in_GPa": 74}, "notes_on_the_results": {"notes": ["Elastic constants in GPa (atoms relaxed under strains of about 2%): C₁₁ = 65.1, C₁₂ = 36.4, C₄₄ = 49.2.", "A polycrystal, by Hill's mean: bulk modulus 46.0 GPa, shear modulus 30.1 GPa, Young's modulus 74.2 GPa, Poisson's ratio 0.23. The crystal is so anisotropic that the mean is only a rough guide, since Reuss's and Voigt's bounds put the shear modulus between 25.0 and 35.3 GPa."]}, "run_times": {"this_calculation": ["The learned potential PET-OMat, finite-difference Hessian to precondition DFT's relaxation, 2 runs (2 atoms): 1 s each on 4 vCPUs (AMD EPYC).", "VASP, LAK relaxation in a fixed cell for the elastic constants, 2 runs (2 atoms, 21×21×21 k-mesh, 1 step): 3.7 to 8.3 min each on 16 vCPUs (AMD EPYC).", "Together these used 3.2 vCPU-hours."]}}